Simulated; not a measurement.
{"formula": "Cu2SnTe3", "space_group": "Fdd2", "property": "orbital make-up of the electronic states", "method": {"name": "r²SCAN+rVV10, with Löwdin's projections of the states", "program": "our DFT code", "known_error": "In our tests on 61 crystals, our DFT code and VASP agreed within 0.05 eV on a centre and 1 point on a share nine times in ten, but another choice of orbitals often changes a share by 10 to 60% of itself, and typically moves a centre by 0.1 eV, or by 0.3 for an early metal's d and 0.7 for a metal's p."}, "notes": ["Our DFT code projects the states on free atoms' orbitals, made orthogonal by Löwdin's method, and our own script averages over energy, so counts and shares are approximate.", "A shell's centre is the mean energy of the middle 80% of its filled states, over all its element's atoms, and its marks are the means around their 10% and 90% points. Its count includes its share of the bonds, so a formally empty shell has one too.", "Energies are from the Fermi level, and states are counted down to −12 eV, or −17 for Sn 5s, Sn 5p, Te 5s and Te 5p. A shell may have gaps between its marks, so its centre is a mean and needn't be a level. Weight in a distant band can pull a mark far out, and the centre too.", "Densities of states are of both spins, and are converged to about 5%, except beside narrow peaks and in dips. Those at the Fermi level are averaged over about 0.1 eV, so beside a steep edge they take in its tail.", "The rest of the states lies in shells that aren't named, such as most elements' outer s, or in no orbital, as between the atoms. Most metals' empty p shells aren't projected on, so their neighbours' counts and shares take in part of that weight.", "These states are calculated without spin–orbit coupling, which would split Sn 5p and Te 5p.", "The remaining notes are on the crystal's structure and ground state.", "r²SCAN+rVV10 puts Cu's and Ag's filled d levels too high, so such a compound's gap is typically 0.6 to 1.1 eV too narrow, and can close."], "values": {"filled_shells": {"Cu 3d": {"electrons_per_atom": 9.8, "centre_eV": -2.71, "lower_mark_eV": -3.9, "upper_mark_eV": -1.6}, "Sn 5s": {"electrons_per_atom": 1.5, "centre_eV": -8.44, "lower_mark_eV": -12.8, "upper_mark_eV": -4.4}, "Sn 5p": {"electrons_per_atom": 2.2, "centre_eV": null, "lower_mark_eV": null, "upper_mark_eV": -1.8}, "Te 5s": {"electrons_per_atom": 1.8, "centre_eV": -12.06, "lower_mark_eV": -12.9, "upper_mark_eV": -7.7}, "Te 5p": {"electrons_per_atom": 4.5, "centre_eV": -3.62, "lower_mark_eV": -5.9, "upper_mark_eV": -1.1}}, "states_at_the_fermi_level_per_eV_per_atom": 0.052, "mean_states_per_eV_per_atom_in_ranges_from_the_fermi_level": {"−1.5 to 0 eV": 0.47, "−0.3 to 0 eV": 0.12, "0 to 0.3 eV": 0.12, "0 to 1.5 eV": 0.24}, "shares_at_the_fermi_level_percent": {"Te 5p": 59, "Cu 3d": 19, "Sn 5s": 11, "Sn 5p": 3, "Te 5s": 3, "the rest": 5}, "states_at_the_fermi_level_per_eV_per_atom_of_its_element": {"Cu 3d": 0.031, "Sn 5s": 0.035, "Sn 5p": 0.01, "Te 5s": 0.003, "Te 5p": 0.061}}, "structure": {"cell": {"a": 8.613, "b": 25.82, "c": 12.182}, "sites": [["Cu", "8a", 0, 0, 0], ["Cu", "8a", 0, 0, 0.4945], ["Cu", "16b", 0.0095, 0.1666, 0.4913], ["Sn", "16b", 0.0148, 0.3299, 0.4929], ["Te", "16b", 0.0019, 0.2567, 0.8587], ["Te", "16b", 0.0197, 0.417, 0.8814], ["Te", "16b", 0.0174, 0.0775, 0.8664]], "relaxed_in": "r²SCAN+rVV10", "starting_structure": "a calculated one from the Materials Project"}, "ground_state": {"method": "r²SCAN+rVV10", "program": "our DFT code", "energy_above_hull_meV_per_atom": 20, "magnetic_order": "none"}, "notes_on_the_results": {"notes": ["Part of Sn 5p lies far down, among the s bands, which pull its lower mark down to −12.1 eV, and can pull its centre too, which comes out at −4.88 eV, so neither is given as a value.", "Within 1.5 eV of the Fermi level the density of states, per eV and atom and averaged over about 0.1 eV, is highest (0.91) at the lower end of that range. Within 1.5 eV of the Fermi level it is lowest (0.011) at +1.10 eV.", "The remaining notes are on the crystal's structure and ground state.", "Spin–orbit coupling takes the ground state's density of states at the Fermi level from 0.05 to 0.08 per eV per atom."]}, "run_times": {"this_property": ["Our DFT code, r²SCAN+rVV10 single point with density of states (24 atoms, 6×6×6 k-mesh, 10×10×10 k-mesh for the density of states): 14 min on 16 vCPUs (Intel Xeon)."]}}